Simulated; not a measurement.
{"formula": "LaSnTe3", "space_group": "C2/m", "property": "band gap", "method": {"name": "HSE06, without phonons or spin–orbit coupling, but for the values that name the coupling", "program": "dft", "known_error": "In our tests on 27 semiconductors to which it gave under 1 eV, HSE06 missed the measured gap by 0.2 eV on average."}, "notes": ["The change that spin–orbit coupling makes to the gap is from HSE06 made self-consistent with it.", "In our tests on 16 gaps under 4 eV, HSE06 with the coupling was 0.2 eV narrower than measured on average, and it can be 1 eV narrower in an ionic crystal.", "Coordinates of k are in the reciprocal axes of the conventional cell."], "values": {"band_gap_eV": 0.37, "gap_type": "indirect", "valence_top_at": "zone-boundary point k = (1, 0, −0.5)", "conduction_bottom_at": "zone-boundary point k = (0, 0, 0.5)", "least_direct_gap_eV": 0.52, "least_direct_gap_at": "zone-boundary point k = (0, 0, 0.5)", "band_gap_with_spin_orbit_eV": 0.31, "least_direct_gap_with_spin_orbit_eV": 0.48}, "structure": {"cell": {"a": 18.553, "b": 4.657, "c": 8.512, "beta": 105.06}, "sites": [["La", "4i", 0.2213, 0, 0.2481], ["Sn", "4i", 0.4577, 0, 0.2993], ["Te", "4i", 0.0336, 0, 0.1686], ["Te", "4i", 0.1611, 0, 0.5731], ["Te", "4i", 0.3375, 0, 0.0135]], "relaxed_in": "r²SCAN+rVV10", "starting_structure": "a calculated one from the Alexandria database"}, "ground_state": {"method": "r²SCAN+rVV10", "program": "dft", "energy_above_hull_meV_per_atom": 111, "band_gap_eV": 0.15, "band_gap_with_spin_orbit_eV": 0.11, "magnetic_order": "none"}, "notes_on_the_results": {"notes": ["The coupling changes the ground state's gap by at most a third, and on average narrows its direct gaps by under a third of the least one, so the bands are taken not to be inverted by it."]}, "run_times": {"this_property": ["HSE06 single point with band energies, 6 runs (10 atoms): from 17 s (15 k-points, bands at 4 k-points) to 32 s (48 k-points, bands at 3 k-points) on 16 vCPUs (AMD EPYC), summing to 2.4 min.", "HSE06+SOC single point with band energies, 2 runs (10 atoms, 30 k-points): 96 s (bands at 2 k-points) and 1.9 min (bands at 7 k-points) on 32 vCPUs (AMD EPYC).", "Together these used 2.5 vCPU-hours."]}}